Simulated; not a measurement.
{"formula": "KSbS3", "space_group": "P2_1", "property": "refractive index and optical absorption", "method": {"name": "r²SCAN+rVV10 by independent particles, moved to HSE06's gap, without excitons, local fields, phonons or spin–orbit coupling", "program": "dft", "known_error": "In our tests on 54 crystals with direct gaps over 1.2 eV, it missed the refractive index measured below the gap by 3% on average, while Abbe numbers were about a quarter too high, and absorption near the edge was often only half the measured."}, "notes": ["If p, d or f levels of Sb form a band edge, spin–orbit coupling mixes them, which can brighten a weak or forbidden transition, though not one that parity forbids, and can shrink the spread between polarisations.", "The onsets share the error of HSE06's gap. In our tests on 150 semiconductors to which it gave 1 to 4 eV, HSE06 missed the measured gap by 0.3 eV on average, and was up to about 1 eV too narrow in ionic ones.", "Coordinates of k are in the reciprocal axes of the conventional cell.", "The remaining notes are on the crystal's structure and ground state.", "The gap in r²SCAN+rVV10 is typically 20 to 30% too narrow, by our tests."], "values": {"refractive_index_at_long_wavelengths": 2.38, "electronic_permittivity": 5.64, "refractive_index_at_589_nm": 2.62, "refractive_index_at_589_nm_by_polarisation": {"along b": 2.43, "at 20° from c": 2.57, "at 22° from a": 2.86}, "birefringence_at_long_wavelengths": 0.26, "birefringence_at_589_nm": 0.434, "abbe_number": null, "onset_of_direct_absorption_at_1_per_μm_eV": 2.58, "onset_above_band_gap_eV": 0.11, "onset_of_direct_absorption_at_10_per_μm_eV": 2.8, "direct_absorption_at_589_nm_per_μm": 0, "efficiency_of_an_ideal_solar_cell_0.5_μm_thick_by_direct_absorption_percent": 10.9}, "structure": {"cell": {"a": 4.916, "b": 7.033, "c": 8.123, "beta": 91.78}, "sites": [["K", "2a", 0.1775, 0, 0.2321], ["Sb", "2a", 0.2274, 0.9608, 0.7752], ["S", "2a", 0.1136, 0.6081, 0.4274], ["S", "2a", 0.361, 0.2381, 0.9113], ["S", "2a", 0.4093, 0.4014, 0.4361]], "relaxed_in": "r²SCAN+rVV10", "starting_structure": "a calculated one from the Alexandria database"}, "ground_state": {"method": "r²SCAN+rVV10", "program": "dft", "energy_above_hull_meV_per_atom": 55, "magnetic_order": "none"}, "notes_on_the_results": {"notes": ["Every transition is moved up by 0.58 eV, which makes the least direct gap 2.47 eV, as in HSE06. That is also its band gap.", "The transition across r²SCAN+rVV10's least direct gap, at the zone-boundary point k = (0.5, 0, 0), is weak: its Kane energy 2|p|²/m is 0.04 eV, as a mean over polarisations. The first transition at that point whose mean Kane energy is 1 eV or more lies 0.24 eV higher.", "Some polarisation reaches 1 per μm at 2.56 eV, and at 2.73 eV all of them do, a spread of 0.17 eV. The first polarisation lies at 43° from a and the last at 41° from a, 84° apart.", "Up to 9 eV, the mean ε₂, smoothed by 0.1 eV, has peaks of 5.7 at 3.4 eV, 5.9 at 5.2 eV, 5.8 at 7.4 eV and 6.4 at 8.1 eV.", "The mean index rises by 0.3770 from 656 to 486 nm, for an Abbe number of 4.3, which doesn't count, since the crystal absorbs at or near those wavelengths.", "Sunlight (AM1.5G) offers 6.6 mA/cm² above the band gap of 2.47 eV, of which a film 500 nm thick on a mirror, with no reflection at its front, absorbs 5.5. With only the radiative loss of a perfect absorber with that gap, a film's efficiency would be 10.9%.", "Spin–orbit coupling, which is left out, narrows the band gap by 0.07 eV, but hardly changes the least direct one."]}, "run_times": {"this_property": ["HSE06 single point with band energies (10 atoms, 40 k-points, bands at 5 k-points): 10 s on 16 vCPUs (AMD EPYC).", "r²SCAN+rVV10 single point with independent-particle optics (10 atoms, 60 k-points, 30-point k-mesh for the optics, 93 bands, k·p interpolation between the k-points): 46 s on 4 vCPUs (Intel Xeon).", "r²SCAN+rVV10 single point with independent-particle optics (10 atoms, 60 k-points, 1 k-point for the optics, 19 empty bands): 38 s on 4 vCPUs (Intel Xeon).", "Together these used 8.3 vCPU-minutes."]}}